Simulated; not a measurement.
{"formula": "CuHg2AlSe4", "space_group": "I-4", "property": "point defect", "of": {"defect": "N on Se's site"}, "method": {"name": "r²SCAN+rVV10 supercell at one k-point, searched from several starting structures in PBEsol, corrected for its size, and set against HSE06's band edges", "program": "VASP 6.6.1, with our DFT code for the band edges and the permittivity, and pydefect 0.10.1 for the correction", "known_error": "Twenty-four acceptors' levels were 0.26 eV from measured ones on average, and mostly too deep; formation energies were 0.5 eV off for Schottky and Frenkel pairs, nearly all in halides, and a like calculation of neutral oxygen vacancies was 0.8 eV off."}, "notes": ["N₂ is taken as no richer than at 1000 K and 1 bar, and all else is at 0 K.", "Only the nearest neighbours are listed, so longer bonds may be left out.", "The remaining notes are on the crystal's structure and ground state.", "r²SCAN+rVV10 puts Cu's and Ag's filled d levels too high, so such a compound's gap is typically 0.6 to 1.1 eV too narrow, and can close."], "caution": "Some of these results are doubtful; see the notes after them.", "values": {"host_band_gap_eV": 0.87, "stable_charges": [0, -1], "transition_levels": [{"charges": "0/-1", "above_valence_band_eV": 0.02, "below_conduction_band_eV": 0.85, "kind": "shallow acceptor"}], "formation_energy_with_fermi_level_at_valence_band_top_eV": {"+1": 4.16, "0": 3.47, "-1": 3.5}, "formation_energy_with_fermi_level_in_mid_gap_eV": 3.06, "growth_for_these_energies": {"favours_the_defect": "most", "chemical_potentials_from_elements_at_0_K_eV": {"N": -1.03, "Se": -0.23}, "in_equilibrium_with": ["the phases into which the crystal would decompose, in its place", "solid CuAlSe₂ from the Materials Project", "solid AlN from the Materials Project", "solid Cu₂AlSe₃ from OQMD"]}}, "structure": {"cell": {"a": 5.887, "c": 11.466}, "sites": [["Cu", "2a", 0, 0, 0], ["Hg", "2b", 0, 0, 0.5], ["Hg", "2c", 0, 0.5, 0.25], ["Al", "2d", 0, 0.5, 0.75], ["Se", "8g", 0.21, 0.2506, 0.8758]], "relaxed_in": "r²SCAN+rVV10", "starting_structure": "a calculated one from the Alexandria database"}, "ground_state": {"method": "r²SCAN+rVV10", "program": "our DFT code", "energy_above_hull_meV_per_atom": 7, "magnetic_order": "none"}, "notes_on_the_results": {"notes": ["Charges from +1 to −1 were calculated, in a supercell of 48 atoms whose images lie 10.9 Å apart. There, at one mean-value k-point, away from Γ, VASP relaxed ten defect structures with PBEsol, and then, with r²SCAN+rVV10, the best at each charge that the defect held. A relaxation stops, often at its first step in the second functional, once it is predicted to gain under 4 meV more in the first or 8 meV in the second, and that gain is counted. One that runs out of steps may have up to 50 meV left. The size correction (after Kumagai and Oba) uses a static permittivity of 16.1 to 18.8 by axis, from our DFT code's perturbation theory with r²SCAN. That functional gives this crystal a direct gap of only 0.18 eV, so the permittivity is a rough one, from a coarse k-mesh that avoids the points of high symmetry.", "Aligned by the mean electrostatic potential, HSE06's valence-band top lies 0.49 eV below r²SCAN+rVV10's, and its conduction-band bottom 0.23 eV above r²SCAN+rVV10's, whose gap is 0.16 eV with the supercell's settings. These values leave out spin–orbit coupling, which narrows the ground state's gap by 0.05 eV. Unless it is said below, a deep level stays put while those edges move, so its depth changes by that edge's shift.", "The level (0/−1) is shallow: no deeper state of its hole was found by a search that began in PBEsol, and a hydrogen-like model with a calculated band mass of 0.49 free-electron masses binds it by roughly 0.023 eV. No positive state was found to be stable in the gap (though the crossing (+1/−1) lies only 0.33 eV inside the valence band).", "At a charge of −1, it has 1 Al at 1.83 Å, 1 Cu at 1.94 Å and 2 Hg at 2.23 Å, where Se had 1 Cu at 2.39 Å, 1 Al at 2.40 Å and 2 Hg at 2.67 Å.", "At a charge of +1 it or the atoms near it can rearrange, but the best such structure that was found misses being stable by 0.69 eV where it comes nearest: it has 1 Al at 1.88 Å, 1 Cu at 1.97 Å, 1 Se at 1.99 Å and 1 Hg at 2.30 Å, where Se had 1 Cu at 2.39 Å, 1 Al at 2.40 Å and 2 Hg at 2.67 Å (of which 1 Hg is now 4.16 Å away), and lies 1.1 Å off the site, and one Se atom has moved 1.0 Å towards the defect's site.", "These energies put the crystal 7 meV per atom above its competing phases of other formulas, which is within the functional's error, so it is taken as level with them, which narrows the chemical potentials' range or fixes them."]}, "run_times": {"this_property": ["Our DFT code, r²SCAN single point, 2 runs (8 atoms): 8 s (4×4×4 k-mesh) and 17 s (200 k-points) on 4 vCPUs (AMD EPYC).", "Our DFT code, r²SCAN single point with band energies, 4 runs (8 atoms): from 13 s (128 k-points, bands at 3 k-points) to 29 s (128 k-points, bands at 97 k-points) on 4 vCPUs (AMD EPYC), summing to 69 s.", "Our DFT code, HSE06 single point with band energies, 2 runs (8 atoms, 75 k-points): 59 s (bands at 1 k-point) and 81 s (bands at 3 k-points) on 16 vCPUs (AMD EPYC).", "Our DFT code, HSE06 single point (8 atoms, 75 k-points): 58 s on 16 vCPUs (AMD EPYC).", "Our DFT code, r²SCAN DFPT permittivity and Born charges with their ground state (8 atoms, 4×4×4 k-mesh): 3.1 min on 16 vCPUs (AMD EPYC).", "Our DFT code, r²SCAN DFPT Γ-point phonons with their ground state (8 atoms, 4×4×4 k-mesh): 12 min on 16 vCPUs (AMD EPYC).", "pydefect, finite-size charge corrections, 9 runs: 2 s each on 4 vCPUs, summing to 18 s.", "Its runs, timed or not, include those on the perfect crystal, and any on an element, but not those behind its hull of competing phases."]}}